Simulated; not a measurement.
{"formula": "KNaSeO4", "space_group": "I-4", "property": "effective masses", "method": {"name": "r²SCAN without spin–orbit coupling or phonons, as the bare bands' conductivity masses, averaged over each edge's carriers at 300 K", "program": "The DFT code and BoltzTraP2 26.3.1", "known_error": "We have no test on bands as narrow as its holes', whose masses depend strongly on the functional, and whose real carriers often hop as small polarons, while in our tests the electrons' masses of 12 semiconductors were 8% off HSE06's."}, "notes": ["A carrier's mass is the harmonic mean over directions.", "The distance to the next band is the least at one k-point, among the states within 0.1 eV of the edge.", "Values are capped at 50 mₑ. A heavier mass is only rough, and the interpolation's noise can make it far too light.", "Coordinates of k are in the reciprocal axes of the conventional cell.", "The remaining notes are on the crystal's structure and ground state.", "The gap in r²SCAN is typically 20 to 30% too narrow, by our tests."], "structure": {"cell": {"a": 5.917, "c": 8.155}, "sites": [["K", "2a", 0, 0, 0], ["Na", "2b", 0, 0, 0.5], ["Se", "2c", 0, 0.5, 0.25], ["O", "8g", 0.1288, 0.3098, 0.3641]], "relaxed_in": "r²SCAN", "starting_structure": "a calculated one from the Alexandria database"}, "values": {"electron_mass_mₑ": 0.63, "electron_masses_by_direction_mₑ": {"in the ab plane": 0.64, "along c": 0.62}, "electron_density_of_states_mass_mₑ": 0.62, "effective_density_of_conduction_states_at_300_K_per_cm3": 1.2e+19, "conduction_bottom_at": "Γ", "distance_to_the_next_conduction_band_eV": 3.23, "hole_mass_mₑ": "over 50", "hole_masses_by_direction_mₑ": {"in the ab plane": 35, "along c": "over 50"}, "hole_density_of_states_mass_mₑ": "over 50", "valence_top_at": "zone-boundary point k = (0.5, 0, 0.5)", "distance_to_the_next_valence_band_eV": 0.0}, "ground_state": {"method": "r²SCAN", "program": "dft", "energy_above_hull_meV_per_atom": 58, "magnetic_order": "none"}, "notes_on_the_results": {"notes": ["Holes, whose edge lies at the zone-boundary point k = (0.5, 0, 0.5): 35.3 mₑ in the ab plane and 340 along c, with a harmonic mean of 50. Their density-of-states mass, with all bands and valleys, is 53 mₑ. At the edge's own wavevector, the next band lies 0.08 eV lower. Among the states within 0.1 eV of the edge, that vertical distance falls to zero."]}, "run_times": {"this_property": ["r²SCAN single point with band energies, 3 runs (7 atoms, 4×4×4 k-mesh): from 9 s (bands at 52 k-points) to 13 s (bands at 140 k-points) on 4 vCPUs (AMD EPYC), summing to 31 s.", "r²SCAN single point with band energies, 2 runs (7 atoms, 4×4×4 k-mesh, bands at 320 k-points): 10 to 18 s each on 16 vCPUs (Intel Xeon).", "BoltzTraP2, band interpolation and Boltzmann transport (7 atoms, 4 bands, 227 irreducible k-points): 10 s on 4 vCPUs (AMD EPYC).", "Together these used 10 vCPU-minutes."]}}